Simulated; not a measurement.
{"subject": "Diffusion of one Ge adatom on Ni(100)", "series": ["Adatoms on Ni(100), in which the adatom changes", "Ge adatoms on metals' fcc (100) faces, in which the substrate's metal changes"], "substrate": "The cell has Ni₈₀ and one adatom, in 10.05 × 10.05 Å at 90°, and is 23.0 Å high. It was cut from the fcc crystal (a = 3.554 Å in RPBE), with close-packed rows along x, and its lowest 32 atoms are held. In RPBE the slab's moments of over 0.3 μB are all parallel. The clean slab was relaxed in each semilocal method, also from one random shake, which found nothing lower by over 0.02 eV. No other reconstruction was tried, whatever the real face does.", "method": {"RPBE": "Plane-wave PAW in the DFT code, with a cutoff of 420 eV (the middle of a smooth one), 3 × 3 k-points centred on Γ, Gaussian smearing of 0.15 eV extrapolated to zero, and a dipole correction. Spin is collinear, with a free moment. Each site and saddle is converged to 0.03 eV/Å on DFT's own forces, and each saddle's DFT curvature along its path is negative or nearly zero, unless a doubt says otherwise. Forces had an SCF tolerance of 1e-6 eV an atom, which is looser than the default. Each energy had the default, and the program's search for lower electronic states. In a magnetic slab that search keeps the order of the slab's moments.", "r²SCAN+rVV10": "Converged in the same way at its own lattice constant (-2.5%), with a cutoff of 510 eV. Its points began at RPBE's, and it had no search of its own for other sites or paths.", "search": "The learned potential PET-OMat-S v1.0.0, corrected to this case's 20 RPBE points, proposed the structures. From 5 unlike places it found 1 site and traced 1 path between sites, and 2 exchanges with one surface atom, of which DFT followed the lowest if it came within about 0.6 eV of the hops. Every energy here is DFT's, but which sites a saddle joins, and the stability of each point in other directions, rest on that corrected potential.", "left_out": "The energies have no zero-point or thermal part, and no spin–orbit coupling. The cell is neutral, and the surface has no defects but those named."}, "known_errors": ["Against 87 measured barriers on flat faces, mostly of metals, r²SCAN+rVV10's median error is 26% (0.08 eV), more often too high than too low, which misses our mark of 20%. Between cases that share an adatom or a substrate and differ by over 0.1 eV, it has the right order in 169 of 186 pairs, with a mean error of 47% of the mean difference. The measurements have errors too, and those of different laboratories sometimes differ severalfold. On the 67 that all three have, the median errors are 25% in r²SCAN+rVV10, 26% in PBEsol and 19% in RPBE.", "Against 26 measured adsorption energies of metal atoms, nearly all on metals, r²SCAN+rVV10's median error is 26% (0.53 eV; always guessing the measured median gives 15%), and it binds too strongly in 21. That misses our mark of 10%.", "A harder search from other starts, begun on another potential, was made for 24 random cases of this sort. It changed none of 31 barriers by over 0.03 eV, and 2 more had a value in only one of the searches. Rearranged structures are only met by chance, and it met one over 0.1 eV below the usual search's lowest in 1 of those cases. In one its lowest site was 1.6 eV (20%) higher.", "In 15 random cases on flat metals, two more layers with a finer k-mesh and more vacuum changed barriers by a mean of 0.01 eV (2% of their mean size) and at most 0.03 eV, and adsorption energies by a mean of 0.04 eV (1% or less of their mean size) and at most 0.14 eV. In 1 case the larger cell gave no barrier. In one more the two cells' lowest sites were unlike structures, 2.8 eV apart.", "In 11 random cases on flat metals, a wider cell changed barriers by a mean of 0.01 eV (3% of their mean size) and at most 0.07 eV, and adsorption energies by a mean of 0.04 eV (1% of their mean size) and at most 0.11 eV. In one more the two cells' lowest sites were unlike structures, 1.1 eV apart."], "meanings": "An adsorption energy is from the clean slab and the free atom, and is negative where the atom binds. A barrier for hopping is the highest saddle on the lowest route that was found from the adatom's lowest site to a copy of it, less that site's energy. A structure counts as rearranged, and not as a site, if an atom of the slab has left its place, or if the adatom lies over 2 Å below where it would touch the slab from above (by covalent radii). In an exchange the adatom takes a surface atom's place, and that atom becomes the adatom. Its barrier also counts from the lowest site.", "energies_eV": {"barrier for hopping, in the easiest direction": {"RPBE": 0.665, "r²SCAN+rVV10": 0.773}, "barrier for exchange with a surface atom": {"RPBE": 0.929, "r²SCAN+rVV10": 1.095}, "adsorption energy": {"RPBE": -4.552, "r²SCAN+rVV10": -5.383}}, "rates_per_second": {"about": "At 25, 100, 250 and 400 °C, for crossing one copy of that saddle from the site that its barrier counts from, by transition-state theory with no tunnelling or recrossing. Every method takes RPBE's prefactors, which treat the adatom alone, on a held slab, as a quantum harmonic oscillator. The prefactors haven't been checked against measurements, and an error of 0.1 eV in a barrier changes a rate 49-fold at 25 °C and 5.6-fold at 400 °C.", "hopping, in the easiest direction": {"prefactor": "3.6e12, 3.6e12, 3.5e12, 3.5e12 (from vibrations of 3.8, 3.8 and 4.9 THz at the site, and 3.4 and 5.9 THz across the saddle)", "RPBE": "2.0e1, 3.7e3, 1.4e6, 3.7e7", "r²SCAN+rVV10": "3.1e-1, 1.3e2, 1.3e5, 5.8e6"}, "exchange with a surface atom": {"prefactor": "3.6e12, 3.6e12, 3.5e12, 3.5e12 (assumed to be that for hopping in the easiest direction, so these rates may be tenfold off or more)", "RPBE": "7.1e-4, 1.0e0, 4.0e3, 3.9e5", "r²SCAN+rVV10": "1.1e-6, 5.8e-3, 1.0e2, 2.2e4"}}, "routes_in_RPBE": {"barrier for hopping, in the easiest direction": "Routes of this height span the whole plane. On the corrected potential one of them has 1 move, of 2.5 Å, and advances by (2.5, 0.0) Å.", "barrier for exchange with a surface atom": "On the corrected potential the Ni atom that is pushed out ends 3.6 Å from where the adatom was."}, "sites_and_saddles_in_RPBE": {"lowest site": {"place": "a fourfold hollow", "nearest_neighbours_A": "4 Ni at 2.38", "height_over_the_clean_slab's_outermost_atom_A": 1.59, "most_displaced_atom_of_the_slab": "Ni, by 0.06 Å", "adatom's_Bader_charge_e": 0.16, "adatom's_Hirshfeld_moment_muB_along_the_top_layer's": -0.08, "change_in_the_work_function_eV": -0.01, "atoms_around_the_adatom_A": "Ge 0.00 0.00 0.00; Ni 1.28 1.28 -1.54; Ni -1.28 -1.28 -1.54; Ni -1.28 1.28 -1.54; Ni 1.28 -1.28 -1.54; Ni 0.00 0.00 -3.29; Ni 2.51 0.00 -3.29; Ni 0.00 2.51 -3.29; Ni -2.51 0.00 -3.29; Ni 0.00 -2.51 -3.29"}, "saddle of the hop": {"energy_over_the_lowest_site_eV": 0.665, "place": "a bridge", "nearest_neighbours_A": "2 Ni at 2.28", "height_over_the_clean_slab's_outermost_atom_A": 1.88, "most_displaced_atom_of_the_slab": "Ni, by 0.03 Å", "adatom's_Bader_charge_e": 0.26, "adatom's_Hirshfeld_moment_muB_along_the_top_layer's": -0.12, "change_in_the_work_function_eV": -0.09, "adatom's_rough_share_of_the_motion_along_the_path": 0.95, "atoms_around_the_adatom_A": "Ge 0.00 0.00 0.00; Ni -1.28 0.00 -1.89; Ni 1.28 0.00 -1.89; Ni -1.25 2.49 -1.86; Ni 1.25 2.49 -1.86; Ni -1.25 -2.49 -1.86; Ni 1.25 -2.49 -1.86; Ni 0.00 1.26 -3.61; Ni 0.00 -1.26 -3.61"}, "saddle of the exchange": {"energy_over_the_lowest_site_eV": 0.929, "nearest_neighbours_A": "3 Ni at 2.29, 1 Ni at 2.49, 1 Ni at 2.73", "height_over_the_clean_slab's_outermost_atom_A": 1.02, "most_displaced_atom_of_the_slab": "Ni, by 1.53 Å, with its neighbours 2 Ni at 2.28, 1 Ge at 2.29, 1 Ni at 2.59 Å", "adatom's_Bader_charge_e": 0.15, "adatom's_Hirshfeld_moment_muB_along_the_top_layer's": -0.06, "change_in_the_work_function_eV": -0.03, "adatom's_rough_share_of_the_motion_along_the_path": 0.3, "atoms_around_the_adatom_A": "Ge 0.00 0.00 0.00; Ni 1.82 -0.96 -0.99; Ni -0.96 1.82 -0.99; Ni -1.62 -1.62 0.03; Ni 1.62 1.62 -0.97; Ni 0.38 0.38 -2.68; Ni -2.11 0.44 -2.72; Ni 0.44 -2.11 -2.72; Ni -0.76 -3.44 -1.03; Ni -3.44 -0.76 -1.03; Ni -2.04 -2.04 -2.65; Ni -3.41 1.71 -1.04; Ni 1.71 -3.41 -1.04; Ni 2.91 0.40 -2.74; Ni 0.40 2.91 -2.74"}, "end of the exchange": {"nearest_neighbours_A": "1 Ni at 2.34, 2 Ni at 2.46, 1 Ni at 2.55, 2 Ni at 2.60, 2 Ni at 2.63, 1 Ni at 2.69", "height_over_the_clean_slab's_outermost_atom_A": 0.2, "most_displaced_atom_of_the_slab": "Ni, by 2.38 Å, with its neighbours 1 Ge at 2.34, 2 Ni at 2.37, 1 Ni at 2.38 Å", "place": "in the place of the atom that it pushed out", "adatom's_Bader_charge_e": 0.14, "adatom's_Hirshfeld_moment_muB_along_the_top_layer's": -0.05, "change_in_the_work_function_eV": -0.25, "atoms_around_the_adatom_A": "Ge 0.00 0.00 0.00; Ni -1.34 -1.34 1.38; Ni -0.08 2.45 -0.19; Ni 2.45 -0.08 -0.19; Ni 1.19 1.19 -1.92; Ni 1.17 -1.33 -1.90; Ni -1.33 1.17 -1.90; Ni -0.07 -2.62 -0.16; Ni -2.62 -0.07 -0.17; Ni -1.33 -1.33 -1.91; Ni 2.45 2.45 -0.20; Ni 2.44 -2.60 -0.20; Ni -2.60 2.44 -0.20; Ni -0.08 -0.08 -3.70; Ni -2.62 -2.62 -0.18"}}, "clean_surface": {"work_function_eV": {"RPBE": 4.72, "r²SCAN+rVV10": 5.06}, "top_layer's_d_band_centre_from_the_Fermi_level_eV": {"RPBE": {"Ni": -1.35}}, "largest_Hirshfeld_moment_of_an_atom_muB": {"RPBE": 0.75, "r²SCAN+rVV10": 0.79}}, "free_atom": {"moment_muB": {"RPBE": 2.0, "r²SCAN+rVV10": 2.0}}, "run_times": ["r²SCAN+rVV10 relaxation of a bulk metal in the DFT code (1 atoms): 9 s on 8 vCPUs (AMD EPYC).", "r²SCAN+rVV10 relaxation of a clean slab (80 atoms): 512 s on 16 vCPUs (AMD EPYC).", "RPBE relaxation of a bulk metal in the DFT code (1 atoms): 8 s on 8 vCPUs (AMD EPYC).", "RPBE relaxation of a clean slab, 2 runs (80 atoms): 27 to 224 s each on 16 vCPUs (AMD EPYC).", "search for sites and paths on the learned potential PET-OMat-S v1.0.0 (81 atoms): 73 s on 8 vCPUs (AMD EPYC).", "RPBE single points that steer the search in the DFT code, 5 runs (81 atoms): 13 to 16 s each on one H100.", "search for sites and paths on the learned potential PET-OMat-S v1.0.0, corrected to the DFT points so far, 3 runs (81 atoms): 105 to 176 s each on 8 vCPUs (AMD EPYC, Intel Xeon).", "RPBE points that settle a minimum, and its search for lower states, in the DFT code, 2 runs (81 atoms): 35 to 40 s each on one H100.", "RPBE points that settle a saddle, and its search for lower states, in the DFT code, 2 runs (81 atoms): 29 to 38 s each on one H100.", "RPBE single point of a clean slab, with the search for lower states, in the DFT code (80 atoms): 217 s on 16 vCPUs (AMD EPYC).", "RPBE states of a free atom in the DFT code (1 atoms): 73 s on 8 vCPUs (AMD EPYC 9755).", "RPBE single points for the adatom's vibrations in the DFT code, 2 runs (81 atoms): 25 to 31 s each on one H100.", "r²SCAN+rVV10 single point of a clean slab, with the search for lower states, in the DFT code (80 atoms): 424 s on 16 vCPUs (AMD EPYC).", "r²SCAN+rVV10 states of a free atom in the DFT code (1 atoms): 141 s on 8 vCPUs (AMD EPYC).", "r²SCAN+rVV10 points that settle a minimum, and its search for lower states, in the DFT code (81 atoms): 46 s on one H100.", "r²SCAN+rVV10 points that settle a saddle, and its search for lower states, in the DFT code, 2 runs (81 atoms): 48 to 56 s each on one H100."]}